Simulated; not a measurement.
{"step": "Al(N(CH3)2)2(Cp)* → Al(N(CH3)2)(Cp)* + N(CH3)2*", "abbreviations": {"Cp": "cyclopentadienyl, C5H5"}, "face": "CoAl(110)", "about": "Part of a network of reactions for the thermal atomic layer deposition of CoAl on itself. The slab was cut from the crystal at rev-vdW-DF2's lattice (a = 2.839 Å), and is 6.2 Å thick, with its lowest 50% of atoms held and Al and Co outermost. It's the face that NiAl and RhAl have lowest in rev-vdW-DF2, and its surface energy is 5% above that of CoAl's own lowest, (210), at the middle of the film's range of chemical potentials. In rev-vdW-DF2's tests of this slab with Cl, CO and an adatom, a finer k-mesh than the energies' moved an energy of adsorption by up to 0.02 eV (0.8%), a wider cell (where the site was the same) by 0.006 eV (0.3%), and more held layers by 0.04 eV (1.9%), where the percentages are of those energies' mean size. The clean slab has no moment in rev-vdW-DF2, but r²SCAN+rVV10 has a magnetic state that is 41 meV an atom lower, which isn't used.", "method": "Plane-wave PAW DFT in our DFT code. rev-vdW-DF2 made the structures and vibrations, from starts that learned potentials proposed, and r²SCAN+rVV10, optB88-vdW and RPBE are single points on those structures. optB88-vdW is close kin to rev-vdW-DF2, so their agreement shows little, and RPBE has no dispersion, so it binds large fragments too weakly. A star marks what is adsorbed. Each fragment is alone in its cell on a clean face, where a film that grows is crowded and rough. Energies are electronic, with no zero-point energy unless they say so. The slab is Al56Co56, with its lowest 56 atoms held, in a cell of 1.60 nm² by 25 Å, with a dipole correction. Its k-mesh is 2×2 shifted for structures and 2×2 shifted for energies, which are extrapolated from a Gaussian smearing of 0.2 eV. Each energy had a search for lower electronic states. rev-vdW-DF2's also tested for a magnet, and the other methods have spin only where it found one. Wavenumbers are with the slab held still, so by the reduced mass the stretch of a bond to one of its atoms is too low, by up to about half where that atom is much the lighter. Reactants and products are each at their lowest found, and apart, from runs that aren't among those timed here. Free molecules and solids were relaxed in rev-vdW-DF2 too, in cells and meshes of their own, and each method has one cutoff for them and the slab. Atoms count as bonded within 1.22 times the sum of their covalent radii plus 0.1 Å, and hollows of different stacking aren't told apart.", "search": "The learned potential PET-MAD began 18 scans and 40 guesses with the bonds half made, and refined the lowest, which it also tried at 24 other places. Another learned potential climbed from 32 copies of the lowest tops. DFT tried 2 of the lowest paths, and a lower one may exist. Moves between sites and conformers are taken to be faster than the step. One calculator jumped between all these structures, which is the likely cause of any warning on its trajectory's energy.", "known_errors": ["Against 15 barriers of small molecules on Ru, Rh, Ir and NiAl, derived from measurements (three are those of functionals that match molecular beams, one of them RPBE), the mean absolute error was 0.41 eV (46% of the mean size) in rev-vdW-DF2, 0.50 (55%) in r²SCAN+rVV10, 0.35 (39%) in optB88-vdW and 0.16 (18%) in RPBE. On average rev-vdW-DF2 put the 7 from the gas 0.56 eV (77%) too low, the 5 splittings on the surface 0.29 eV (31%) too low and the 3 recombinations 0.28 eV (22%) too high. In rev-vdW-DF2, 29 differences between them of over 0.2 eV (0.87 on average) were 58% off, and 86% had the right sign. So rev-vdW-DF2 missed our pass mark (0.2 eV and 25%, with differences under 50% off and 85% right in sign). RPBE met it. Trends between faces are barely tested. No measured case had a halogen, a precursor or a large ligand, or was on Mo or a silicide.", "In all 26 whole reactions that were checked against tabulated enthalpies (of metal halides, carbonyls and RuO₄), all four methods put the way from the gaseous precursor to the film too far uphill, by a mean 1.6 to 1.9 eV a molecule (47% to 57% of the mean size). Their spread doesn't show this error, and how it's shared among the steps is unknown.", "A random 162 steps were searched again on PET-MAD alone, about three times as hard and from another seed. In rev-vdW-DF2 its top was over 0.1 eV lower (about 14% of a typical barrier) in 24, and that much higher in 11. Only 10 of the lower ones were converged saddles that lead to the products, and those were at most 0.5 eV lower.", "As a test of the program alone, VASP made r²SCAN+rVV10 single points on the same structures for 1099 steps of smaller fragments without spin. Its barriers differed from our DFT code's by a mean 0.004 eV (0.6% of their mean size), and by at most 0.03."], "outcome": "The top is a saddle that was converged on DFT's forces, with a negative curvature along its mode. DFT relaxations from its two sides gave the structures before and after it. Those could stop at 0.05 eV/Å, so either may be a shelf and no true minimum.", "top_above_the_reactants_eV": {"rev-vdW-DF2": 0.69, "r²SCAN+rVV10": 0.72, "optB88-vdW": 0.71, "RPBE": 0.61, "range": "0.11 eV, 16% of their mean size (0.03 eV without RPBE)"}, "top_above_the_free_molecule_eV": {"rev-vdW-DF2": -2.76, "r²SCAN+rVV10": -3.25, "optB88-vdW": -2.52, "RPBE": -0.34, "range": "2.91 eV, 131% of their mean size (0.73 eV without RPBE)", "signs": "agree"}, "reaction_energy_eV": {"rev-vdW-DF2": 0.0, "r²SCAN+rVV10": -0.07, "optB88-vdW": 0.06, "RPBE": -0.17, "range": "0.23 eV, of values near zero (0.13 eV without RPBE)", "signs": "differ"}, "rates": {"about": "By transition-state theory, at kT/h over the highest in free energy of the top and the two sides, with no tunnelling, diffusion or count of equivalent paths. Where two fragments meet, a constant is per site, and is to be multiplied by both coverages. The adsorbate's atoms vibrate harmonically on a rigid slab, with imaginary modes and those under 50 cm⁻¹ raised to that, which understates the entropy of what is loosely bound.", "°C": [200, 300, 400], "forward": {"rev-vdW-DF2_zero_point_change_to_the_top_eV": -0.06, "rev-vdW-DF2_prefactor_over_the_top_at_300_°C_per_s": "1.7e+13", "log10_rate_constant_per_s": {"rev-vdW-DF2": [6.5, 7.7, 8.6], "r²SCAN+rVV10": [6.1, 7.4, 8.4], "optB88-vdW": [6.2, 7.5, 8.4], "RPBE": [7.4, 8.4, 9.2], "range": [1.3, 1.0, 0.8], "range_without_RPBE": [0.4, 0.3, 0.2]}}, "backward": {"rev-vdW-DF2_zero_point_change_to_the_top_eV": 0.0, "rev-vdW-DF2_prefactor_over_the_top_at_300_°C_per_s": "2.8e+12", "log10_rate_constant_per_s": {"rev-vdW-DF2": [5.1, 6.4, 7.3], "r²SCAN+rVV10": [4.0, 5.5, 6.6], "optB88-vdW": [5.5, 6.7, 7.6], "RPBE": [4.1, 5.6, 6.6], "range": [1.5, 1.2, 1.0], "range_without_RPBE": [1.5, 1.2, 1.0]}}, "from_the_gas": {"about": "Of an ideal gas that is trapped at every collision, and then either leaves or takes this step, on 15 sites a nm².", "collisions_per_site_and_s_at_10_Pa": [6000.0, 5500.0, 5000.0], "log10_chance_per_collision": {"rev-vdW-DF2": [0.0, 0.0, 0.0], "r²SCAN+rVV10": [0.0, 0.0, 0.0], "optB88-vdW": [0.0, 0.0, 0.0], "RPBE": [-4.2, -4.8, -5.3], "range": [4.2, 4.8, 5.3], "range_without_RPBE": [0.0, 0.0, 0.0]}}}, "in_rev-vdW-DF2": {"apart": {"Al(N(CH3)2)2(Cp)*": "Al to 1 Al and 2 Co; N to 1 Co; C to 1 Co (×2); C to 1 Al and 1 Co (×2); C to 1 Al", "Al(N(CH3)2)(Cp)*": "Al to 2 Al and 2 Co; C to 1 Co (×2); C to 1 Al and 1 Co (×2); C to 1 Al", "N(CH3)2*": "N to 1 Al and 1 Co; H to 1 Co"}, "along_the_path": {"before": {"eV_against_the_top_on_the_structures_mesh": -0.69, "parting_Al1–N15_Å": 1.94, "bonded": "Al to 1 Al and 2 Co; N to 1 Co; C to 1 Co (×2); C to 1 Al and 1 Co (×2); C to 1 Al"}, "top": {"eV_against_the_top_on_the_structures_mesh": 0.0, "parting_Al1–N15_Å": 2.39, "bonded": "Al to 2 Al and 2 Co; N to 1 Al and 1 Co; C to 1 Co (×2); C to 1 Al and 1 Co (×2); C to 1 Al"}, "after": {"eV_against_the_top_on_the_structures_mesh": -0.32, "parting_Al1–N15_Å": 3.56, "bonded": "Al to 1 Al and 1 Co; H to 1 Co; N to 1 Al and 1 Co; C to 1 Co (×2); C to 1 Al and 1 Co (×2); C to 1 Al"}}, "at_the_top": {"bonds_to_the_slab_Å": {"Al1–Co(s)": [2.41, 2.53], "Al1–Al(s)": [2.59, 3.03], "N15–Co(s)": [2.16], "N15–Al(s)": [2.24], "C20–Co(s)": [2.08], "C22–Co(s)": [2.09], "C22–Al(s)": [2.48], "C24–Co(s)": [2.08], "C24–Al(s)": [2.49], "C26–Co(s)": [2.06], "C28–Al(s)": [2.24]}, "own_bonds_Å": {"Al1–N6": 1.82, "C2–N6": 1.45, "N6–C7": 1.45, "Al1–N15": 2.39, "C11–N15": 1.48, "N15–C16": 1.49, "C20–C22": 1.45, "C22–C24": 1.5, "C24–C26": 1.45, "Al1–C28": 2.2, "C20–C28": 1.52, "C26–C28": 1.52}, "bader_charge_e": -0.94, "bader_charges_e": {"Al1": 2.04, "C2": 0.36, "N6": -1.38, "C7": 0.35, "C11": 0.29, "N15": -1.3, "C16": 0.26, "C20": -0.2, "C22": -0.25, "C24": -0.25, "C26": -0.19, "C28": -0.71}, "work_function_eV": {"clean": 5.01, "with_it": 4.21}, "d_band_centre_of_the_bonded_atoms_when_clean_eV": -0.72, "largest_move_of_a_slab_atom_Å": 0.16, "wavenumbers_cm-1": "199i 60 75 87 106 110 132 140 155 170 186 192 214 230 238 248 263 272 287 306 312 315 349 393 409 470 529 563 613 722 731 830 835 840 854 905 916 938 947 966 974 988 1020 1030 1048 1063 1072 1078 1098 1119 1126 1145 1168 1201 1241 1242 1287 1311 1372 1387 1395 1405 1409 1413 1418 1423 1426 1437 1447 1467 2819 2826 2866 2869 2871 2880 2915 2924 2928 2960 2969 2977 2980 3023 3029 3037 3045", "structure_Å": "Al1 0.00 0.00 1.85; C2 0.15 0.03 4.78; H3 0.24 -0.94 5.33; H4 0.61 0.80 5.43; H5 -0.92 0.25 4.70; N6 0.81 -0.02 3.49; C7 2.21 -0.34 3.66; H8 2.71 0.39 4.32; H9 2.36 -1.35 4.11; H10 2.74 -0.33 2.69; C11 -2.30 -2.14 2.67; H12 -2.18 -1.52 3.58; H13 -2.54 -3.17 3.01; H14 -3.17 -1.77 2.10; N15 -1.08 -2.13 1.84; C16 -0.05 -2.84 2.66; H17 0.95 -2.81 2.19; H18 0.03 -2.38 3.66; H19 -0.32 -3.91 2.78; C20 -0.97 3.05 1.89; H21 -0.07 3.38 2.40; C22 -2.12 3.93 1.82; H23 -2.13 4.89 2.34; C24 -3.35 3.07 1.81; H25 -4.26 3.42 2.31; C26 -2.94 1.69 1.86; H27 -3.58 0.95 2.35; C28 -1.45 1.62 2.15; H29 -1.30 1.39 3.22; Al(s) -1.14 1.34 -0.05; Al(s) 1.24 -1.92 -0.14; Co(s) 1.18 0.51 -0.19; Co(s) -1.16 -1.14 -0.08; Al(s) -1.15 -3.55 0.10; Co(s) -1.19 3.80 -0.04; Al(s) -3.51 4.69 -0.08; Co(s) -3.49 2.19 -0.07"}}, "notes": ["Whatever has over nine atoms other than H is in a wider cell than the rest. Each energy is taken against its own cell's clean slab.", "No barrier was sought between the gas and its adsorbed state."], "doubts": ["Some of these results are doubtful; see the notes after them."], "notes_on_the_results": {"doubts": ["Al(N(CH3)2)2(Cp)* had the program's warning on its electronic state: unconfirmed nonmagnetic state.", "Al(N(CH3)2)2(Cp)* has a ring that lies on the slab, and holds its Al by only one carbon, so it's well on the way to splitting.", "Al(N(CH3)2)(Cp)* has a ring that lies on the slab, and holds its Al by only one carbon, so it's well on the way to splitting."]}, "run_times": ["a search for a fragment's poses with the learned potential PET-MAD (141 atoms): 1,672 s on 16 vCPUs (AMD EPYC).", "a search for a step's saddles with the learned potential PET-MAD (141 atoms): 1,076 s on 16 vCPUs (AMD EPYC).", "rev-vdW-DF2 search for a saddle and its ends in our DFT code, with the learned potential PET-MAD choosing the steps (141 atoms): 1,192 s on 16 vCPUs (AMD EPYC).", "rev-vdW-DF2 relaxation of a slab in our DFT code (112 atoms): 90 s on 16 vCPUs (AMD EPYC).", "rev-vdW-DF2 single point on a slab in our DFT code, with a search for lower electronic states, 3 runs (112 to 141 atoms): 39 to 1,144 s each on 16 vCPUs (AMD EPYC).", "r²SCAN+rVV10 single point on a slab in our DFT code, with a search for lower electronic states, 2 runs (112 to 141 atoms): 229 to 232 s each on 16 vCPUs (AMD EPYC).", "optB88-vdW single point on a slab in our DFT code, with a search for lower electronic states, 2 runs (112 to 141 atoms): 59 to 68 s each on 16 vCPUs (AMD EPYC).", "RPBE single point on a slab in our DFT code, with a search for lower electronic states, 2 runs (112 to 141 atoms): 37 to 69 s each on 16 vCPUs (AMD EPYC).", "searches for saddles and their ends with a learned potential, and not DFT (141 atoms): 25 s on one shared H100.", "rev-vdW-DF2 force constants of an adsorbate by finite differences in our DFT code, 5 runs (141 atoms): 866 to 1,534 s each on 16 vCPUs (AMD EPYC)."]}